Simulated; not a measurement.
{"formula": "CaGa", "space_group": "Cmcm", "property": "Bader charges", "method": {"name": "r²SCAN, with Bader's analysis of the density", "program": "our DFT code", "known_error": "In our tests on over 100 crystals, our DFT code's and VASP's mean charges of an element differed by 0.01 e in the median, and by about 0.3 e at most, in perchlorates, where our DFT code's match a calculation with all the electrons."}, "notes": ["A Bader charge is not an oxidation state: in a salt it's usually smaller, and in an alloy it also counts how the atoms share the space.", "Our own script averages the atoms' charges, and gives any maximum of the density on a bond between two like atoms of a non-metal or metalloid to those atoms.", "Electrons between the atoms, as in an electride, count as an atom's unless the density has a maximum there."], "caution": "The crystal's structure or ground state is in some doubt; see the notes after the results.", "structure": {"cell": {"a": 4.11, "b": 11.474, "c": 4.366}, "sites": [["Ca", "4c", 0, 0.1455, 0.25], ["Ga", "4c", 0, 0.4335, 0.25]], "relaxed_in": "r²SCAN", "starting_structure": "a calculated one from the Materials Project"}, "values": {"mean_charges_e": {"Ca": 1.34, "Ga": -1.34}, "mean_basin_volumes_Å3": {"Ca": 16.0, "Ga": 35.5}}, "ground_state": {"method": "r²SCAN", "program": "our DFT code", "energy_above_hull_meV_per_atom": 0, "magnetic_order": "none"}, "notes_on_the_results": {"notes": ["The remaining notes are on the crystal's structure and ground state.", "Learned potentials relaxed some other structures of this formula and put them higher, and DFT didn't calculate them, so one may still be lower."]}, "run_times": {"this_property": ["Our DFT code, r²SCAN single point with Bader charges (4 atoms, 2,112 k-points): 28 s on 4 vCPUs (Intel Xeon)."]}}